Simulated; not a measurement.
{"formula": "Sc4C2BiS", "space_group": "P-6m2", "property": "relaxed structure and formation energy", "method": {"name": "r²SCAN", "program": "dft", "known_error": "On compounds other than oxides and halides in our tests, it missed measured formation enthalpies by 0.06 eV per atom and volumes by 1.6% on average. Its competing phases and elements may have used one too. Put on one zero, their energies agreed within 0.13 meV per atom in nine of ten, but about one magnetic run in fifty ended in another state."}, "notes": ["A learned potential took the relaxation's first steps, and DFT finished it. No distortion of lower symmetry was looked for, except any that an order of spins or orbitals brings, so the crystal may be unstable against one.", "The values with spin–orbit coupling rest on a further run, with no atom moved. All the others leave it out.", "The hull is built from a list of measured and predicted phases of these elements, in the same method. Most of those were relaxed by a learned potential and then loosely by DFT, which in a few left the potential's cell as it was.", "In our tests the cohesive energies of 22 transition metals missed by 0.4 eV per atom on average, and a compound carries its elements' errors in proportion.", "Without spin–orbit coupling, which lowers free atoms of Tl, Pb, Bi and Po, the cohesive energy is too high.", "The states at the Fermi level are averaged over about 0.1 eV.", "A label such as Sc1 counts that element's sites, in the structure's order.", "Our list of phases has no other structure of this formula, so none was compared."], "structure": {"cell": {"a": 3.45, "c": 13.256}, "sites": [["Sc", "2g", 0, 0, 0.3687], ["Sc", "2h", "1/3", "2/3", 0.1878], ["C", "2i", "2/3", "1/3", 0.2736], ["Bi", "1a", 0, 0, 0], ["S", "1d", "1/3", "2/3", 0.5]], "relaxed_in": "r²SCAN", "before_relaxation": {"source": "a calculated one from the Open Quantum Materials Database", "space_group": "P-6m2", "cell": {"a": 3.448, "c": 13.334}, "sites": [["Sc", "2g", 0, 0, 0.3691], ["Sc", "2h", "1/3", "2/3", 0.1889], ["C", "2i", "2/3", "1/3", 0.2739], ["Bi", "1a", 0, 0, 0], ["S", "1d", "1/3", "2/3", 0.5]]}}, "values": {"formation_energy_eV_per_atom": -1.169, "energy_above_hull_meV_per_atom": 0, "cohesive_energy_eV_per_atom": 5.74, "band_gap_eV": 0.0, "states_at_fermi_level_per_eV_per_atom": 0.21, "unenhanced_sommerfeld_coefficient_mJ_per_K2_per_mol_of_atoms": 0.49, "density_g_per_cm3": 5.41, "volume_Å3_per_atom": 17.08, "magnetic_order": "none", "formation_energy_with_spin_orbit_eV_per_atom": -1.162, "band_gap_with_spin_orbit_eV": 0.0, "states_at_fermi_level_with_spin_orbit_per_eV_per_atom": 0.23, "dimensions_of_bonding": 3, "is_polar": false, "nearest_neighbours_Å": {"Sc–C": 2.29, "Sc–S": 2.65, "Sc–Bi": 3.19}, "neighbours": {"Sc1": "3 C at 2.36 Å, 3 S at 2.65 Å and 10 Sc (3 at 3.12, 6 at 3.45 and 1 at 3.48 Å) [ScC₃S₃ octahedron, angles 81 to 94°]", "Sc2": "3 C at 2.29 Å, 9 Sc (3 at 3.12 and 6 at 3.45 Å) and 3 Bi at 3.19 Å", "C": "6 Sc (3 at 2.29 and 3 at 2.36 Å)", "Bi": "6 Sc at 3.19 Å and 6 Bi at 3.45 Å [anticuboctahedron]", "S": "6 Sc at 2.65 Å"}, "lowest_mixture_of_other_formulas": [{"formula": "Sc2CBi", "space_group": "P6_3/mmc", "share_of_atoms": 0.5, "formation_energy_eV_per_atom": -0.779, "structure_is_from": "OQMD"}, {"formula": "Sc2CS", "space_group": "R-3m", "share_of_atoms": 0.5, "formation_energy_eV_per_atom": -1.551, "structure_is_from": "Alexandria"}], "energy_above_that_mixture_meV_per_atom": -4}, "notes_on_the_results": {"notes": ["Through its 3 C and 3 S, Sc1 shares a face with 1 Sc, edges with 9 Sc, and corners with 9 Sc (Sc–C/S–Sc 136 to 177°). Through its 3 C, Sc2 shares edges with 3 Sc, and corners with 9 Sc (Sc–C–Sc 98 to 177°). That count leaves out Bi.", "The formation energy is relative to hcp Sc (ferromagnetic in r²SCAN, unlike the real metal; the moments lower that metal by about 40 meV per Sc atom), graphite, rhombohedral Bi and orthorhombic S₈.", "The relaxed crystal is itself among the listed phases, one from OQMD.", "No lower state came from starting with parallel or opposed spins."]}, "run_times": {"relaxation_and_ground_state": ["The learned potential PET-MAD, first guess at the structure, which DFT may not use (8 atoms): 12 s on 4 vCPUs (AMD EPYC).", "r²SCAN single point, 8 runs: from 11 s (8 atoms, 400 k-points, light settings) to 36 s (16 atoms, 200 k-points, spin-polarised, light settings) on 4 vCPUs (AMD EPYC), summing to 2.4 min.", "r²SCAN single point, 2 runs (16 atoms, spin-polarised, light settings): 20 s (150 k-points) and 23 s (200 k-points) on 16 vCPUs (AMD EPYC).", "r²SCAN relaxation (8 atoms, 363 k-points, 5 steps): 19 s on 4 vCPUs (AMD EPYC).", "r²SCAN single point with band energies (8 atoms, 432 k-points, bands at 144 k-points): 26 s on 4 vCPUs (AMD EPYC).", "r²SCAN single point with density of states (8 atoms, 243 k-points, 1,944-point k-mesh for the density of states): 18 s on 4 vCPUs (AMD EPYC).", "r²SCAN+SOC single point with density of states (8 atoms, 243 k-points, 1,944-point k-mesh for the density of states): 24 s on 16 vCPUs (AMD EPYC).", "Together these used 32 vCPU-minutes."]}}